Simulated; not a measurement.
{"formula": "Nb4MoRh", "space_group": "P2/m", "property": "relaxed structure and formation energy", "method": {"name": "r²SCAN", "program": "dft", "known_error": "On alloys and other crystals with few anions or none in our tests, it missed measured formation enthalpies by 0.05 eV per atom and volumes by 1.5% on average. Its competing phases and elements may have used any of our builds. Put on one zero, their energies agreed within 0.13 meV per atom in nine of ten, but about one magnetic run in fifty ended in another state."}, "notes": ["A learned potential took the relaxation's first steps, and DFT finished it. No distortion of lower symmetry was looked for, except any that an order of spins or orbitals brings, so the crystal may be unstable against one.", "The hull is built from a list of measured and predicted phases of these elements, in the same method. Most of those were relaxed by a learned potential and then loosely by DFT, which in a few left the potential's cell as it was.", "In our tests the cohesive energies of 22 transition metals missed by 0.4 eV per atom on average, and a compound carries its elements' errors in proportion.", "The states at the Fermi level are averaged over about 0.1 eV.", "A label such as Nb1 counts that element's sites, in the structure's order.", "The formation energy is relative to bcc Nb, bcc Mo and fcc Rh.", "Our list of phases has no other structure of this formula, so none was compared."], "structure": {"cell": {"a": 7.217, "b": 3.244, "c": 9.072, "beta": 108.16}, "sites": [["Nb", "1a", 0, 0, 0], ["Nb", "1c", 0, 0, 0.5], ["Nb", "2n", 0.0044, 0.5, 0.2496], ["Nb", "2n", 0.3371, 0.5, 0.5814], ["Nb", "2n", 0.3372, 0.5, 0.0877], ["Mo", "2m", 0.3391, 0, 0.3311], ["Rh", "2m", 0.3338, 0, 0.8359]], "relaxed_in": "r²SCAN", "before_relaxation": {"source": "a calculated one from the Alexandria database", "space_group": "P2/m", "cell": {"a": 7.258, "b": 3.259, "c": 9.142, "beta": 108.06}, "sites": [["Nb", "1a", 0, 0, 0], ["Nb", "1c", 0, 0, 0.5], ["Nb", "2n", 0.0055, 0.5, 0.2498], ["Nb", "2n", 0.337, 0.5, 0.5812], ["Nb", "2n", 0.3377, 0.5, 0.0876], ["Mo", "2m", 0.3391, 0, 0.3312], ["Rh", "2m", 0.3315, 0, 0.8342]]}}, "values": {"formation_energy_eV_per_atom": -0.216, "energy_above_hull_meV_per_atom": 38, "cohesive_energy_eV_per_atom": 6.35, "band_gap_eV": 0.0, "states_at_fermi_level_per_eV_per_atom": 0.78, "unenhanced_sommerfeld_coefficient_mJ_per_K2_per_mol_of_atoms": 1.85, "density_g_per_cm3": 9.39, "volume_Å3_per_atom": 16.82, "magnetic_order": "none", "dimensions_of_bonding": 3, "is_polar": false, "nearest_neighbours_Å": {"Nb–Mo": 2.74, "Nb–Nb": 2.78, "Nb–Rh": 2.78}, "neighbours": {"Nb1 and Nb2": "10 Nb (8 at 2.78 to 2.82 and 2 at 3.24 Å), 2 Rh at 3.20 to 3.24 Å and 2 Mo at 3.23 to 3.27 Å", "Nb3": "10 Nb (4 at 2.78 to 2.80 and 6 at 3.18 to 3.28 Å), 2 Mo at 2.81 Å and 2 Rh at 2.83 Å", "Nb4": "4 Mo (2 at 2.75 and 2 at 2.79 Å), 8 Nb at 2.82 to 3.28 Å and 2 Rh at 2.83 Å", "Nb5": "2 Mo at 2.74 Å, 4 Rh (2 at 2.78 and 2 at 2.80 Å) and 8 Nb (2 at 2.82 and 6 at 3.18 to 3.28 Å)", "Mo": "10 Nb (8 at 2.74 to 2.81 and 2 at 3.23 to 3.27 Å), 1 Rh at 3.18 Å and 3 Mo (1 at 3.22 and 2 at 3.24 Å)", "Rh": "10 Nb (8 at 2.78 to 2.83 and 2 at 3.20 to 3.24 Å), 1 Mo at 3.18 Å and 3 Rh (1 at 3.19 and 2 at 3.24 Å)"}, "lowest_mixture_of_other_formulas": [{"formula": "Nb3Rh", "space_group": "Pm-3n", "share_of_atoms": 0.615, "formation_energy_eV_per_atom": -0.315, "structure_is_from": "the Materials Project"}, {"formula": "Nb5Mo4", "space_group": "P-3m1", "share_of_atoms": 0.231, "formation_energy_eV_per_atom": -0.125, "structure_is_by_analogy": true}, {"formula": "Nb6Mo5Rh", "space_group": "Immm", "share_of_atoms": 0.154, "formation_energy_eV_per_atom": -0.202, "structure_is_from": "Alexandria"}], "energy_above_that_mixture_meV_per_atom": 38}, "notes_on_the_results": {"notes": ["No lower state came from starting with parallel or opposed spins."]}, "run_times": {"relaxation_and_ground_state": ["The learned potential PET-MAD, first guess at the structure, which DFT may not use (12 atoms): 16 s on 4 vCPUs (AMD EPYC).", "r²SCAN single point, 5 runs (12 atoms): from 16 s (160 k-points, light settings) to 21 s (48 k-points, spin-polarised) on 4 vCPUs (AMD EPYC), summing to 94 s.", "r²SCAN single point, 9 runs: from 9 s (12 atoms, 160 k-points, spin-polarised, light settings) to 25 s (24 atoms, 100 k-points, spin-polarised, light settings) on 16 vCPUs (AMD EPYC), summing to 2.4 min.", "r²SCAN relaxation, 2 runs (12 atoms): 18 s (192 k-points, 6 steps) and 31 s (440 k-points, 5 steps) on 16 vCPUs (AMD EPYC).", "r²SCAN single point with band energies (12 atoms, 216 k-points, bands at 306 k-points): 22 s on 16 vCPUs (AMD EPYC).", "Together these used 64 vCPU-minutes."]}}